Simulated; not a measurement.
{"formula": "Ce2Ir5B2", "space_group": "R-3m", "property": "magnetic ground state among collinear orders", "method": {"name": "r²SCAN", "program": "dft", "known_error": "On compounds of Ce, Yb and the actinides in our tests, it told rightly whether a magnet has a net moment or is an antiferromagnet in 29 of 41, and gave moments to 30 of 43 that have no magnetic order."}, "notes": ["The moments are spins alone, and a site's is that within a sphere whose radius is about 0.4 of its atom's shortest bond.", "A label such as Ce1 counts that element's sites, in the structure's order.", "The values with spin–orbit coupling rest on a further run, with no atom moved and the spins started along c. All the others leave it out.", "The polarisation is averaged over about 0.1 eV.", "r²SCAN leaves the 4f electron of trivalent Ce at the Fermi level, which can make an insulator a metal. A partly filled 4f shell has several states in r²SCAN, and a calculation can end in one that is up to 0.1 eV per atom above the lowest.", "r²SCAN can give a metal moments that are too large, or that the real one lacks, and can choose the wrong order.", "The moment on Ce is the spin alone, without the orbital moment, which opposes the spin and is usually larger."], "caution": "Some of these results are doubtful; see the notes after them.", "structure": {"cell": {"a": 5.492, "c": 31.444}, "sites": [["Ce", "6c", 0, 0, 0.3476], ["Ce", "6c", 0, 0, 0.4499], ["Ir", "3a", 0, 0, 0], ["Ir", "9d", 0.5, 0, 0.5], ["Ir", "18h", 0.164, 0.836, 0.929], ["B", "6c", 0, 0, 0.1177], ["B", "6c", 0, 0, 0.2167]], "relaxed_in": "r²SCAN", "starting_structure": "a measured one from the Crystallography Open Database"}, "values": {"magnetic_order": "ferromagnetic", "kind_of_order_is_decided_in_this_method": false, "net_moment_μB_per_formula_unit": 0.87, "magnetisation_T": 0.074, "site_moments_μB": {"Ce1": 0.29, "Ce2": 0.58, "Ir1": -0.05}, "spin_polarisation_at_fermi_level_percent": 8, "with_spin_orbit": {"sizes_of_spin_moments_μB": {"Ce": {"from": 0.14, "to": 0.47}}, "net_spin_moment_μB_per_formula_unit": 0.58}, "without_it_on_the_same_k_points": {"sizes_of_spin_moments_μB": {"Ce": {"from": 0.25, "to": 0.55}}, "net_spin_moment_μB_per_formula_unit": 0.78}, "list_of_orders": [{"order": "parallel spins", "energy_meV_per_magnetic_atom": 0}, {"order": "spins opposed in none of the Ce2–Ce2 pairs at 3.15 Å, none at 5.49 Å and all at 7.99 Å", "energy_meV_per_magnetic_atom": 2.5}, {"order": "spins opposed in none of the Ce2–Ce2 pairs at 3.15 Å, 2/3 at 5.49 Å and 2/3 at 7.99 Å", "energy_meV_per_magnetic_atom": 5.9}, {"order": "spins opposed in none of the Ce2–Ce2 pairs at 3.15 Å, 2/3 at 5.49 Å and half at 7.99 Å", "energy_meV_per_magnetic_atom": 5.9}, {"order": "spins opposed in all of the Ce2–Ce2 pairs at 3.15 Å, none at 5.49 Å and none at 7.99 Å", "energy_meV_per_magnetic_atom": 15.9}]}, "ground_state": {"method": "r²SCAN", "program": "dft", "energy_above_hull_meV_per_atom": 0}, "notes_on_the_results": {"notes": ["By their coarse meshes of k-points, the list's energies can be several meV off.", "The magnetic order is undecided, since the lowest states are too close to rank with confidence. One of them has opposed spins and no net moment, and the values are for another.", "This is the lowest state found from ten collinear starts. The list's distances and energies, per Ce, are from rougher runs with fewer k-points, on the structure relaxed from parallel spins. With the full k-points, and relaxed only where that promised a gain, the best other state lies 2.6 meV per Ce higher. The list leaves out further states, from +6.0 up."]}}